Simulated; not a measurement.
{"formula": "LiPaI4", "space_group": "C2/m", "property": "magnetic ordering temperature, exchange couplings and magnons", "method": {"name": "r²SCAN+rVV10 fit to collinear orders' energies, with a classical Monte Carlo", "program": "The DFT code and UppASD 6.0.2", "known_error": "Our tests had too few crystals with such spins to give its error."}, "notes": ["These values belong to the calculated collinear order, which may well not be the real one, and another order would have others.", "The couplings are from the energies of collinear orders, with the relaxed crystal held. 14 runs were made, in cells of up to 24 atoms. The k-meshes have 24 to 64 points.", "The Curie–Weiss temperature is much rougher than an ordering temperature, and can have the wrong sign where couplings compete.", "With the same couplings, quantum spins S would have mean-field and Curie–Weiss temperatures (S + 1)/S times as large as these classical ones.", "The remaining notes are on the crystal's structure and ground state.", "Few compounds of Pa have been made, so a missing competing phase is likelier than usual.", "A partly filled 5f shell has several states in r²SCAN, and a calculation can end in one that is up to 0.1 eV per atom above the lowest, with another gap and another ranking of the magnetic orders.", "r²SCAN puts the filled 5f levels of protactinium too high and the empty ones too low, so the real gap may be much wider than r²SCAN's, as it was by 1.5 to 2 eV in our tests of three dioxides.", "With spin–orbit coupling a gap in r²SCAN+rVV10 is usually too narrow, so it needn't be nearer the real one than the gap without.", "r²SCAN+rVV10 can choose the wrong magnetic order, or give one to a crystal that really has none."], "caution": "Some of these results are doubtful; see the notes after them.", "structure": {"cell": {"a": 16.333, "b": 4.14, "c": 7.6, "beta": 119.4}, "sites": [["Li", "2a", 0, 0, 0], ["Pa", "2d", 0, 0.5, 0.5], ["I", "4i", 0.1345, 0, 0.464], ["I", "4i", 0.3796, 0, 0.0362]], "relaxed_in": "r²SCAN+rVV10", "starting_structure": "a calculated one from the Alexandria database"}, "values": {"curie_temperature_K": null}, "ground_state": {"method": "r²SCAN+rVV10", "program": "dft", "energy_above_hull_meV_per_atom": 38, "magnetic_order": "ferromagnetic", "kind_of_order_is_decided_in_this_method": false}, "notes_on_the_results": {"notes": ["Because of the f moments of Pa, none of the figures below is given as a value.", "They are fitted to E = −Σ J e·e over pairs of unit vectors, so a positive J favours parallel spins. There are 4 couplings, out to 8.3 Å, which take in those of longer bonds. Of the couplings, 2 are too small to tell from none, and taken as none. The fit misses the energies by 0.58 meV per spin, where those energies span 210 meV per spin. The spins are Pa 2.0 μB, by the orders' net moments. Spin–orbit coupling is left out, and the functional describes the f moments of Pa badly, so what follows may be far from the truth.", "The chief couplings in meV, each with the first atom's number of such neighbours: Pa–Pa +104.1 (2 at 4.14 Å), +22.7 (2 at 8.28 Å).", "All of one atom's couplings add up to: Pa +254 meV.", "In the model this order is stable against every small turn, so no spiral, canting or other order lies lower.", "In a classical Monte Carlo (UppASD) it orders at 36 K, against 981 K in mean field. Its couplings of over a twentieth of the strongest join the spins only into chains. The Monte Carlo's figure then rests on what little holds the order together, and on the shape of the sample that was simulated, so it isn't given as a value. Whether and where the real crystal orders would also depend on quantum fluctuations and on the anisotropy, which is left out. The Curie–Weiss temperature is +981 K for these classical spins.", "Magnons, by UppASD's linear spin-wave theory without anisotropy: their band is 416 meV wide, and some spins twist almost freely, at least in one direction, so no stiffness is given for the long waves.", "The remaining notes are on the crystal's structure and ground state.", "The crystal's relaxation moved far from the starting structure.", "The ground state's moments on protactinium are the spins alone, without the orbital moments that spin–orbit coupling brings. The real moments on protactinium, and their order, may be quite different, or they may vanish.", "The magnetic order is undecided, since the lowest states are too close to rank with confidence.", "The gap depends on the order: in r²SCAN+rVV10 and on the same k-points, another state, with opposed spins and no net moment, has a gap that is 0.14 eV wider."]}, "run_times": {"this_property": ["r²SCAN+rVV10 single point, 14 runs (spin-polarised): from 9 s (12 atoms, 48 k-points) to 76 s (24 atoms, 24 k-points) on 16 vCPUs, summing to 6.4 min.", "UppASD, classical Heisenberg Monte Carlo temperature scan with the model's ground state and spin waves (1 spin and 2 couplings per cell, supercells of some thousands of spins): 17 s on 16 vCPUs (AMD EPYC).", "Together these used 1.8 vCPU-hours."]}}